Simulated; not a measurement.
{"formula": "La3Mo2O10", "space_group": "P1", "property": "surface energy and band edges", "of": {"face": "(1 0 -1)", "terminations": ["O, with O at 0.36 Å and O at 0.50 Å beneath it as cut", "O, with 2 O at 0.48 Å beneath it as cut"]}, "method": {"name": "r²SCAN+U (U = 2.7 eV on Mo) on a slab", "program": "dft", "known_error": "We haven't tested such a face's values against measurement."}, "notes": ["Those differ slightly, which adds to the error of any difference between the runs, and can by itself fail a check.", "The slab was started in the crystal's magnetic order, and no other was tried at the face.", "The moments are sizes, for each element's outermost atoms, however deep those lie. Each is within a sphere whose radius is about 0.4 of its atom's shortest bond, so a change in that bond at the face changes the value by that alone.", "The cut breaks 9.2 La–O (2.38 to 2.69 Å) and 3.1 Mo–O (1.85 to 1.87 Å) bonds per nm², for the two new faces together.", "The slab's two sides differ, so its energy and stress are their means, and any pair of numbers is in the order of the terminations.", "The slab is bare and stoichiometric. A learned potential (PET-OMat) chose its cut and starting positions, from which r²SCAN+U relaxed it, with its middle held. A reconstruction may have been missed.", "The remaining notes are on the crystal's structure and ground state.", "The gap in r²SCAN+U may be too narrow, but a U on Mo or W can also open a gap in a crystal that is really a metal.", "r²SCAN+U can choose the wrong magnetic order, or give one to a crystal that really has none.", "A U can give moments to a compound with one d electron that really has none, as it does the metal SrVO₃, and VO₂, whose ions really pair."], "caution": "Some of these results are doubtful; see the notes after them.", "values": {"mean_surface_energy_J_per_m2": 0.58, "ionisation_energy_eV": null, "electron_affinity_eV": null, "mean_tensile_surface_stress_averaged_over_directions_N_per_m": 1.6, "outer_atoms_move_out_from_slab_middle_A": [{"O": -0.56}, {"O": -0.58}], "moment_within_spheres_of_topmost_atoms_μB": [{"Mo": 0.45}, {"Mo": 0.45}], "their_moment_within_spheres_in_the_crystal_μB": [{"Mo": 0.0}, {"Mo": 0.48}]}, "structure": {"cell": {"a": 5.535, "b": 6.473, "c": 7.043, "alpha": 83.47, "beta": 67.57, "gamma": 67.51}, "sites": [["La", "1a", 0, 0, 0], ["La", "1a", 0.241, 0.4242, 0.2129], ["La", "1a", 0.6198, 0.2162, 0.5927], ["Mo", "1a", 0.439, 0.853, 0.3789], ["Mo", "1a", 0.8017, 0.568, 0.8275], ["O", "1a", 0.106, 0.378, 0.8888], ["O", "1a", 0.1173, 0.0573, 0.3198], ["O", "1a", 0.3616, 0.951, 0.6387], ["O", "1a", 0.3872, 0.5741, 0.4346], ["O", "1a", 0.4366, 0.7033, 0.011], ["O", "1a", 0.5784, 0.1289, 0.2955], ["O", "1a", 0.6661, 0.2959, 0.901], ["O", "1a", 0.8083, 0.7141, 0.1943], ["O", "1a", 0.8521, 0.4982, 0.5742], ["O", "1a", 0.8555, 0.8284, 0.7761]], "relaxed_in": "r²SCAN+U (U = 2.7 eV on Mo)", "starting_structure": "a calculated one from the Alexandria database", "slab": {"atoms": 90, "thickness_A": 19.8, "surface_cell": {"a": 6.47, "b": 10.49, "gamma": 73.8}}}, "ground_state": {"method": "r²SCAN+U", "program": "dft", "energy_above_hull_meV_per_atom": 47, "magnetic_order": "ferromagnetic", "kind_of_order_is_decided_in_this_method": false}, "notes_on_the_results": {"notes": ["Once relaxed, the slab seems to have an electric field inside, which tilts its levels from one face to the other. So its levels are unreliable, and aren't given as values.", "In the slab's middle, the orbitals that have a U started from the crystal's own filling. Near its faces they went on from a thinner slab's, which had started from that too. The free atoms were slightly shaken. Some or all of the outer Mo ions ended in another filling than the crystal's. The outer ions' other fillings weren't searched, and one may lie lower.", "The remaining notes are on the crystal's structure and ground state.", "Learned potentials relaxed some other structures of this formula and put them higher, and DFT didn't calculate them, so one may still be lower.", "The magnetic order is undecided, since the lowest states are too close to rank with confidence.", "The gap depends on the order: in r²SCAN+U and on the same k-points, another state, with opposed spins and no net moment, has a gap that is 0.07 eV wider."]}, "run_times": {"this_property": ["The learned potential PET-OMat, first guess at the structure, which DFT may not use (15 atoms): 10 s on 4 vCPUs (AMD EPYC).", "The learned potential PET-OMat, screening and relaxations of candidate slabs, 5 runs (at most 96 atoms): from 2.6 min (1 face) to 11 min (17 faces) on 16 vCPUs (AMD EPYC), summing to 22 min.", "r²SCAN+U single point, 21 runs (spin-polarised): from 15 s (15 atoms, 64 k-points) to 9.9 min (150 atoms, 12 k-points, cell with vacuum) on 16 vCPUs (AMD EPYC), summing to 57 min.", "r²SCAN+U single point, 3 runs (spin-polarised, cell with vacuum): from 27 min (75 atoms, 72 k-points) to 2.7 h (150 atoms, 40 k-points) on 32 vCPUs, summing to 3.7 h.", "r²SCAN+U single point, 4 runs (spin-polarised, cell with vacuum): from 13 min (45 atoms, 80 k-points) to 69 min (90 atoms, 54 k-points) on 32 vCPUs, summing to 2.1 h.", "r²SCAN+U single point, 3 runs (spin-polarised, cell with vacuum): from 5.0 min (45 atoms, 12 k-points) to 42 min (75 atoms, 12 k-points) on 16 vCPUs (AMD EPYC), summing to 56 min.", "r²SCAN+U relaxation in a fixed cell (60 atoms, 6 k-points, spin-polarised, cell with vacuum, 9 steps): 20 min on 16 vCPUs (AMD EPYC).", "r²SCAN+U relaxation in a fixed cell, 4 runs (spin-polarised): from 40 s (15 atoms, 64 k-points, 9 steps) to 11 min (90 atoms, 6 k-points, cell with vacuum, 12 steps) on 16 vCPUs (AMD EPYC), summing to 19 min.", "r²SCAN+U relaxation in a fixed cell (150 atoms, 6 k-points, spin-polarised, cell with vacuum, 9 steps): 11 min on 32 vCPUs (AMD EPYC).", "r²SCAN+U single point with band energies, 2 runs (bands at 17 k-points, spin-polarised, cell with vacuum): 7.1 min (90 atoms, 15 k-points) and 18 min (150 atoms, 12 k-points) on 16 vCPUs (AMD EPYC).", "r²SCAN+U single point with band energies (15 atoms, 36 k-points, bands at 1 k-point, spin-polarised): 32 s on 4 vCPUs (AMD EPYC).", "HSE06 single point with band energies (15 atoms, 36 k-points, bands at 4 k-points, spin-polarised): 77 s on 16 vCPUs (AMD EPYC).", "PBEsol+U single point, 2 runs (15 atoms, 12 k-points, spin-polarised): 12 to 13 s each on 4 vCPUs (AMD EPYC).", "PBEsol+U search for the lowest filling of the orbitals (15 atoms, 12 k-points, spin-polarised, light settings): 62 s on 4 vCPUs (AMD EPYC).", "HSE06 single point with band energies (15 atoms, 36 k-points, bands at 4 k-points, spin-polarised): 5.5 min on 16 vCPUs (AMD EPYC).", "HSE06 single point, unfinished (60 atoms, 6 k-points, spin-polarised, cell with vacuum): 13 h on 16 vCPUs (AMD EPYC).", "Together these used 448 vCPU-hours.", "These runs were for 6 cuts of its faces together."]}}